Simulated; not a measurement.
{"formula": "C13H9N3O5", "space_group": "P2_1", "property": "Bader charges", "method": {"name": "r²SCAN+rVV10, with Bader's analysis of the density", "program": "our DFT code", "known_error": "In our tests on over 100 crystals, our DFT code's and VASP's mean charges of an element differed by 0.01 e in the median, and by about 0.3 e at most, in perchlorates, where our DFT code's match a calculation with all the electrons."}, "notes": ["Sites are numbered by element in the order of the structure's list, and are given only where an element's atoms differ by 0.05 e or more.", "A Bader charge is not an oxidation state: in a salt it's usually smaller, and in an alloy it also counts how the atoms share the space.", "Our own script averages the atoms' charges, and gives any maximum of the density on a bond between two like atoms of a non-metal or metalloid to those atoms.", "The remaining notes are on the crystal's structure and ground state.", "In a crystal of molecules, the gap in r²SCAN+rVV10 was typically 35 to 45% narrower than by G₀W₀ in our tests."], "structure": {"cell": {"a": 3.709, "b": 21.18, "c": 7.24, "beta": 89.81}, "sites": [["C", "2a", -0.0033, 0, 0.4594], ["C", "2a", 0.062, 0.9655, 0.7756], ["C", "2a", 0.112, 0.5203, 0.1631], ["C", "2a", 0.1157, 0.9557, 0.5866], ["C", "2a", 0.1784, 0.5534, 0.4753], ["C", "2a", 0.2075, 0.9229, 0.9222], ["C", "2a", 0.237, 0.5644, 0.2885], ["C", "2a", 0.228, 0.2163, 0.8261], ["C", "2a", 0.2862, 0.2752, 0.748], ["C", "2a", 0.3386, 0.2074, 0.007], ["C", "2a", 0.4429, 0.8153, 0.9779], ["C", "2a", 0.4476, 0.3252, 0.84], ["C", "2a", 0.4988, 0.7561, 0.8959], ["H", "2a", 0.041, 0.9932, 0.3129], ["H", "2a", 0.1482, 0.5276, 0.0164], ["H", "2a", 0.1013, 0.1794, 0.7461], ["H", "2a", 0.1998, 0.8483, 0.7433], ["H", "2a", 0.2618, 0.9149, 0.5363], ["H", "2a", 0.299, 0.1624, 0.075], ["H", "2a", 0.3774, 0.6064, 0.2436], ["H", "2a", 0.4104, 0.748, 0.7556], ["H", "2a", 0.4809, 0.3703, 0.7738], ["O", "2a", 0.0403, 0.747, 0.5087], ["O", "2a", 0.2008, 0.5957, 0.7691], ["O", "2a", 0.2652, 0.3338, 0.478], ["O", "2a", 0.261, 0.9431, 0.0785], ["O", "2a", 0.5164, 0.6408, 0.5545], ["N", "2a", 0.1637, 0.2858, 0.5602], ["N", "2a", 0.2819, 0.8623, 0.8704], ["N", "2a", 0.3072, 0.6001, 0.609]], "relaxed_in": "r²SCAN+rVV10", "starting_structure": "a measured one from the Crystallography Open Database"}, "values": {"mean_charges_e": {"C": 0.18, "H": 0.16, "O": -0.64, "N": -0.2}, "charges_of_unlike_sites_e": {"C1": 0.01, "C2": -0.04, "C3": 0.0, "C4": -0.01, "C5": 0.21, "C6": 1.52, "C7": 0.01, "C8": 0.01, "C9": 0.22, "C10": 0.0, "C11": 0.4, "C12": 0.03, "C13": -0.01, "H1": 0.17, "H2": 0.13, "H3": 0.1, "H4": 0.47, "H5": 0.09, "H6": 0.11, "H7": 0.1, "H8": 0.12, "H9": 0.16, "O1": -0.48, "O2": -0.49, "O3": -0.53, "O4": -1.22, "O5": -0.48, "N1": 0.35, "N2": -1.32, "N3": 0.38}, "mean_basin_volumes_Å3": {"C": 9.7, "H": 5.4, "O": 16.1, "N": 9.0}}, "ground_state": {"method": "r²SCAN+rVV10", "program": "our DFT code", "energy_above_hull_meV_per_atom": 422, "magnetic_order": "none"}, "notes_on_the_results": {"notes": ["The remaining notes are on the crystal's structure and ground state.", "Its volume ends 9% smaller than in the measured structure from which it began. The calculation leaves out thermal and zero-point expansion."]}, "run_times": {"this_property": ["Our DFT code, r²SCAN+rVV10 single point with Bader charges (60 atoms, 72 k-points): 44 s on 16 vCPUs (AMD EPYC)."]}}